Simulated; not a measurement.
{"formula": "La2Y2Au3", "space_group": "I2_13", "property": "electric field gradients and quadrupole couplings", "method": {"name": "r²SCAN", "program": "dft", "known_error": "These runs use's own PAW data, which differ from the ground state's."}, "notes": ["The gradients are for atoms at rest. Vzz is the tensor's principal value of largest size. A coupling is the size of eQVzz/h, for the isotope's tabulated quadrupole moment Q (Stone, IAEA, INDC(NDS)-0833, 2021).", "Spin–orbit coupling is left out, which can move the gradients at and beside Au. In our tests it moved some heavy elements' by next to nothing, and Bi's in Bi₂Se₃ by over half."], "caution": "Some of these results are doubtful; see the notes after them.", "values": {"sites": {"La": {"Vzz_1e21_V_per_m2": -8.51, "asymmetry": 0.0, "isotope": "139La", "quadrupole_coupling_size_MHz": 42.4, "highest_NQR_line_MHz": 9.08}, "Y": {"Vzz_1e21_V_per_m2": -0.3, "asymmetry": 0.0}, "Au": {"Vzz_1e21_V_per_m2": 21.8, "asymmetry": 0.11, "Vzz_axis": "along ⟨100⟩", "isotope": "197Au", "quadrupole_coupling_size_MHz": 288, "highest_NQR_line_MHz": 144}}}, "structure": {"cell": {"a": 9.116}, "sites": [["La", "8a", 0.0714, 0.0714, 0.0714], ["Y", "8a", 0.3176, 0.3176, 0.3176], ["Au", "12b", 0.3929, 0, 0.25]], "relaxed_in": "r²SCAN", "starting_structure": "a calculated one from the Alexandria database"}, "ground_state": {"method": "r²SCAN", "program": "dft", "energy_above_hull_meV_per_atom": 87, "magnetic_order": "none"}, "notes_on_the_results": {"notes": ["Among the atoms of Au, Vzz lies along 6 different directions.", "By Löwdin's projections in the DFT code, Au's d orbitals hold 9.56 electrons, and dxy + dx²−y² − (dxz + dyz)/2 − dz² is +0.01, with z along the axis of Vzz. These counts move charge from anions to cations, so they compare only between sites with like neighbours, and to about 0.03 electron. A positive imbalance makes Vzz more positive, but uneven p orbitals, which aren't counted, often outweigh it.", "The gradient at Au is less sure than the known error says. Those of linear gold(I) were 11 to 38% too small, and those of square-planar gold(III) up to 1.9 mm/s off, most of all where the measured one is near zero.", "At La and Y, a coarser mesh of k-points may change the gradient by up to a quarter, or by 0.04 × 10²¹ V/m² where it is small."]}, "run_times": {"this_property": ["r²SCAN single point with electric field gradients (14 atoms, 8×8×8 k-mesh): 1.9 min on 4 vCPUs (Intel Xeon).", "r²SCAN single point with electric field gradients on a coarser k-mesh as a check (14 atoms, 256 k-points): 42 s on 4 vCPUs (Intel Xeon).", "r²SCAN single point (14 atoms, 256 k-points): 64 s on 4 vCPUs (Intel Xeon).", "Together these used 15 vCPU-minutes."]}}